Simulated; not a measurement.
{"formula": "ScTe", "space_group": "P6_3/mmc", "property": "relaxed structure and formation energy", "method": {"name": "r²SCAN", "program": "dft", "known_error": "On compounds other than oxides and halides in our tests, it missed measured formation enthalpies by 0.06 eV per atom and volumes by 1.6% on average. Its competing phases and elements may have used one too. Put on one zero, their energies agreed within 0.13 meV per atom in nine of ten, but about one magnetic run in fifty ended in another state."}, "notes": ["A learned potential took the relaxation's first steps, and DFT finished it. No distortion of lower symmetry was looked for, except any that an order of spins or orbitals brings, so the crystal may be unstable against one.", "The values with spin–orbit coupling rest on a further run, with no atom moved. All the others leave it out.", "The hull is built from a list of measured and predicted phases of these elements, in the same method. Most of those were relaxed by a learned potential and then loosely by DFT, which in a few left the potential's cell as it was.", "In our tests the cohesive energies of 22 transition metals missed by 0.4 eV per atom on average, and a compound carries its elements' errors in proportion.", "The states at the Fermi level are averaged over about 0.1 eV.", "A label such as Te1 counts that element's sites, in the structure's order.", "The formation energy is relative to hcp Sc (ferromagnetic in r²SCAN, unlike the real metal; the moments lower that metal by about 40 meV per Sc atom) and trigonal Te.", "A real form can lie above another if it is made at high pressure or temperature. DFT can also misrank two forms, as r²SCAN puts rutile above anatase, and hcp Co above bcc."], "values": {"formation_energy_eV_per_atom": -1.323, "energy_above_hull_meV_per_atom": 19, "cohesive_energy_eV_per_atom": 4.47, "band_gap_eV": 0.0, "states_at_fermi_level_per_eV_per_atom": 0.59, "unenhanced_sommerfeld_coefficient_mJ_per_K2_per_mol_of_atoms": 1.38, "density_g_per_cm3": 5.64, "volume_Å3_per_atom": 25.39, "magnetic_order": "none", "formation_energy_with_spin_orbit_eV_per_atom": -1.313, "band_gap_with_spin_orbit_eV": 0.0, "states_at_fermi_level_with_spin_orbit_per_eV_per_atom": 0.58, "dimensions_of_bonding": 3, "is_polar": false, "nearest_neighbours_Å": {"Sc–Te": 2.89}, "neighbours": {"Sc": "6 Te (3 at 2.89 and 3 at 2.99 Å) and 1 Sc at 3.59 Å [ScTe₆ octahedron]", "Te1": "6 Sc at 2.89 Å", "Te2": "6 Sc at 2.99 Å"}, "lowest_mixture_of_other_formulas": [{"formula": "Sc7Te8", "space_group": "P-1", "share_of_atoms": 0.75, "formation_energy_eV_per_atom": -1.411, "structure_is_from": "our own calculations"}, {"formula": "Sc3Te2", "space_group": "Pnma", "share_of_atoms": 0.25, "formation_energy_eV_per_atom": -1.089, "structure_is_from": "Alexandria"}], "energy_above_that_mixture_meV_per_atom": 7}, "measured": ["Measured at an unlisted temperature: a = 4.097 Å and c = 13.602 Å (Chai and Corbett, Acta Crystallographica C, 2011; COD 2018282). The relaxed volume is 2.7% larger. In the measured cell, the relaxed fractional coordinates put every atom within 0.02 Å of its measured place.", "Measured on ScTe (hexagonal, P63/mmc): density 5.65 g/cm³ (298 K).", "Measured: volume 24.71 Å³/atom (293 K, diffraction)."], "structure": {"cell": {"a": 4.132, "c": 13.735}, "sites": [["Sc", "4f", "1/3", "2/3", 0.6192], ["Te", "2a", 0, 0, 0], ["Te", "2c", "1/3", "2/3", 0.25]], "relaxed_in": "r²SCAN", "before_relaxation": {"source": "a measured one from the Crystallography Open Database", "space_group": "P6_3/mmc", "cell": {"a": 4.097, "c": 13.602}, "sites": [["Sc", "4f", "1/3", "2/3", 0.6183], ["Te", "2a", 0, 0, 0], ["Te", "2c", "1/3", "2/3", 0.25]]}}, "notes_on_the_results": {"notes": ["Through its 6 Te, Sc shares a face with 1 Sc, edges with 9 Sc, and corners with 9 Sc (Sc–Te–Sc 133 to 180°).", "The crystal lies 19 meV per atom above another structure of this formula, one from the Materials Project in space group P6_3/mmc too but with its atoms arranged differently. That structure has a formation energy of −1.342 eV per atom and 25.7 Å³ per atom, and is listed with 4 atoms in its primitive cell. On its own mesh of k-points, that structure's gap is zero in r²SCAN.", "The relaxed crystal is itself among the listed phases, one from the Materials Project, and the Materials Project or the COD lists a sample in its space group.", "No lower state came from starting with parallel or opposed spins."]}, "run_times": {"relaxation_and_ground_state": ["r²SCAN single point, 10 runs (8 atoms): from 6 s (243 k-points, light settings) to 18 s (243 k-points, spin-polarised, light settings) on 4 vCPUs (AMD EPYC), summing to 1.8 min.", "r²SCAN single point, 2 runs (16 atoms, 150 k-points, spin-polarised, light settings): 10 to 11 s each on 16 vCPUs (AMD EPYC).", "r²SCAN relaxation (8 atoms, 243 k-points, 4 steps): 8 s on 4 vCPUs (AMD EPYC).", "r²SCAN single point with band energies (8 atoms, 300 k-points, bands at 108 k-points): 19 s on 4 vCPUs (AMD EPYC).", "r²SCAN single point with density of states (8 atoms, 147 k-points, 1,176-point k-mesh for the density of states): 15 s on 4 vCPUs (AMD EPYC).", "r²SCAN+SOC single point with density of states (8 atoms, 147 k-points, 1,176-point k-mesh for the density of states): 20 s on 16 vCPUs (AMD EPYC).", "Together these used 21 vCPU-minutes."]}}